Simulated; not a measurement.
{"formula": "CaGdNi2Al4", "space_group": "Amm2", "property": "plasma frequency and Fermi velocity", "method": {"name": "r²SCAN", "program": "The DFT code and BoltzTraP2 26.3.1", "known_error": "In our tests on 28 metals, its plasma frequencies missed the measured ones by 13% in the median and were mostly too high, most of all in the magnets Fe and FeSn, at 1.7 and 2.6 times the measured."}, "notes": ["BoltzTraP2 interpolated the bands from 630 irreducible k-points. The sums over the Fermi surface are at 300 K, without spin–orbit coupling. The plasma frequency is Drude's, unscreened. All electrons are taken to have one mean free path λ, which isn't calculated. Correlations that make electrons heavier are left out.", "These are the figures of the magnetic order that is given, and can change much with that order.", "The remaining notes are on the crystal's structure and ground state.", "r²SCAN can choose the wrong magnetic order in a metal."], "values": {"plasma_frequency_eV": 3.94, "rms_fermi_velocity_1e5_m_per_s": 4.75, "resistivity_times_mean_free_path_1e-16_ohm_m2": 16.4, "lowest_plasma_frequency_eV": 3.54, "highest_plasma_frequency_eV": 4.57, "resistivity_times_mean_free_path_along_best_axis_1e-16_ohm_m2": 12.8, "resistivity_times_mean_free_path_along_worst_axis_1e-16_ohm_m2": 20.0, "spin_polarisation_of_current_percent": -10}, "structure": {"cell": {"a": 6.959, "b": 4.041, "c": 10.384}, "sites": [["Ca", "2a", 0, 0, 0], ["Gd", "2b", 0.5, 0, 0.1081], ["Ni", "2a", 0, 0, 0.271], ["Ni", "2b", 0.5, 0, 0.8359], ["Al", "4c", 0.1932, 0, 0.7224], ["Al", "4c", 0.3076, 0, 0.3866]], "relaxed_in": "r²SCAN", "starting_structure": "a calculated one from the Open Quantum Materials Database"}, "ground_state": {"method": "r²SCAN", "program": "dft", "energy_above_hull_meV_per_atom": 5, "magnetic_order": "ferromagnetic"}, "notes_on_the_results": {"notes": ["The plasma frequency is 4.57 eV along b, 3.62 along a and 3.54 along c, with a root mean square of 3.94.", "The resistivity times λ is 12.8 × 10⁻¹⁶ Ω m² along b, 18.4 along c and 20.0 along a, with a harmonic mean of 16.4.", "The mean plasma frequency is 2.64 eV for the majority spin and 2.92 eV for the minority spin, which add in squares. In these sums the two spins have 0.23 and 0.25 states per eV and atom, with root-mean-square velocities of 4.60 and 4.88 × 10⁵ m/s. With one relaxation time, the current's spin polarisation is 10%, in favour of the minority spin."]}, "run_times": {"this_property": ["r²SCAN single point with band energies, 5 runs (8 atoms, 768 k-points, spin-polarised): from 24 s (bands at 630 k-points) to 56 s (bands at 320 k-points) on 16 vCPUs, summing to 3.5 min.", "BoltzTraP2, band interpolation and Boltzmann transport, 3 runs (8 atoms): from 6 s (9 bands, 264 irreducible k-points) to 8 s (10 bands, 630 irreducible k-points) on 4 vCPUs (AMD EPYC), summing to 21 s.", "Together these used 58 vCPU-minutes."]}}